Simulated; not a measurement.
{"formula": "CsNaPbS2", "space_group": "C2/m", "property": "spin–orbit splittings at the band edges", "method": {"name": "r²SCAN with spin–orbit coupling", "program": "dft", "known_error": "In our tests on 11 semiconductors with no atom heavier than tellurium, r²SCAN's split-off energies were typically 5% under the measured ones (in Carrier and Wei, arXiv:cond-mat/0403409), while its gaps are usually too narrow, and its spin splittings have had only one test against measurement (Sakano et al., arXiv:1205.3005)."}, "notes": ["The bands, and so the gap, were made self-consistent with spin–orbit coupling, with no atom moved.", "The crystal has an inversion, which with time reversal keeps every level twofold, so no band's spins are split.", "Coordinates of k are in the reciprocal axes of the conventional cell.", "The remaining notes are on the crystal's structure and ground state.", "The gap in r²SCAN+rVV10 is typically 20 to 30% too narrow, by our tests.", "With spin–orbit coupling a gap in r²SCAN+rVV10 is usually too narrow, so it needn't be nearer the real one than the gap without."], "values": {"r²SCAN_gap_without_the_coupling_eV": 2.09, "r²SCAN_gap_with_the_coupling_eV": 1.87, "valence_top_at": "near k = (0.97, 0.31, −0.5)", "conduction_bottom_at": "zone-boundary point k = (1, 0, 0)", "valence_spin_splitting_meV": 0, "valence_spin_splitting_coefficient_α_eV_Å": 0, "conduction_spin_splitting_meV": 0, "conduction_spin_splitting_coefficient_α_eV_Å": 0}, "structure": {"cell": {"a": 14.846, "b": 4.681, "c": 9.624, "beta": 94.09}, "sites": [["Cs", "4i", 0.1657, 0, 0.1751], ["Na", "4i", 0.1903, 0, 0.5632], ["Pb", "4i", 0.4487, 0, 0.2863], ["S", "4i", 0.1414, 0, 0.8222], ["S", "4i", 0.3727, 0, 0.5303]], "relaxed_in": "r²SCAN+rVV10", "starting_structure": "a calculated one from the Alexandria database"}, "ground_state": {"method": "r²SCAN+rVV10", "program": "dft", "energy_above_hull_meV_per_atom": 46, "magnetic_order": "none"}, "notes_on_the_results": {"notes": ["Without the coupling, neither edge is a threefold level that lies clear of the other bands, so no split-off energy is given."]}, "run_times": {"this_property": ["r²SCAN single point, 2 runs (10 atoms): 8 s (30 k-points) and 10 s (120 k-points) on 4 vCPUs (AMD EPYC).", "r²SCAN single point with band energies (10 atoms, 30 k-points, bands at 79 k-points): 8 s on 16 vCPUs (Intel Xeon).", "r²SCAN single point with band energies, 2 runs (10 atoms, 30 k-points): 9 s (bands at 32 k-points) and 9 s (bands at 26 k-points) on 4 vCPUs (AMD EPYC).", "r²SCAN+SOC single point with band energies (10 atoms, 30 k-points, with a search for the band edges over many further k-points): 7 s on 16 vCPUs (AMD EPYC).", "Together these used 6.4 vCPU-minutes."]}}